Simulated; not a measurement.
{"formula": "Ca2(C2O4)Cl2·2H2O", "space_group": "C2/m", "property": "point defect", "of": {"defect": "S on O's site", "site": ["O", "8j", 0.1108, 0.3178, 0.9916]}, "method": {"name": "r²SCAN supercell at one k-point, searched from several starting structures in PBEsol, relaxed in VASP, given its energies by single points in our DFT code, corrected for its size, and set against HSE06's band edges", "program": "VASP 6.6.1 for the supercells' structures, with our DFT code for their energies, our DFT code for the band edges and the permittivity, and pydefect 0.10.1 for the correction", "known_error": "This sort of defect wasn't checked systematically, but donors' levels deeper than 0.1 eV were 0.4 eV from measured ones on average, and anion vacancies' 0.6 eV; formation energies were 0.5 eV off for Schottky and Frenkel pairs, nearly all in halides, and a like calculation of neutral oxygen vacancies was 0.8 eV off. All those tests but the oxygen vacancies' had VASP's energies for the supercells, and not our DFT code's. The cells weren't relaxed again in our DFT code, which would usually change the energies only slightly. A capture's relaxation and emission peak are more sensitive to that."}, "notes": ["The remaining notes are on the crystal's structure and ground state.", "The gap in r²SCAN is typically 20 to 30% too narrow, by our tests."], "caution": "Some of these results are doubtful; see the notes after them.", "structure": {"cell": {"a": 9.779, "b": 7.346, "c": 6.931, "beta": 130.84}, "sites": [["Ca", "4i", 0.1364, 0, 0.8866], ["H", "8j", 0.0903, 0.2722, 0.5282], ["C", "4g", 0, 0.3942, 0], ["O", "4h", 0, 0.1895, 0.5], ["O", "8j", 0.1108, 0.3178, 0.9916], ["Cl", "4i", 0.2362, 0, 0.3784]], "relaxed_in": "r²SCAN", "starting_structure": "a measured one from the Crystallography Open Database"}, "values": {"host_band_gap_eV": 5.26, "stable_charges": [2, 1, 0], "further_charges_may_be_stable": true, "transition_levels": [{"charges": "+2/+1", "above_valence_band_eV": 0.74, "below_conduction_band_eV": 4.51}, {"charges": "+1/0", "above_valence_band_eV": 1.23, "below_conduction_band_eV": 4.03}], "formation_energy_with_fermi_level_at_valence_band_top_eV": {"+2": -0.03, "+1": 0.71, "0": 1.94}, "formation_energy_with_fermi_level_in_mid_gap_eV": 1.94, "growth_for_these_energies": {"chemical_potentials_from_elements_at_0_K_eV": {"S": -0.14, "O": -2.05}, "in_equilibrium_with": ["elemental C", "solid CO₂ from the Materials Project", "solid CaCO₃ from the Materials Project", "solid CaCl₂·4H₂O from the Materials Project", "solid CaCl₂·2H₂O (structure by analogy)", "solid CaSO₄ from the Materials Project"]}, "unpaired_electrons": {"+2": 0, "+1": 1, "0": 0}, "capture_of_a_carrier": {"charge_before": 1, "captures": "electron", "zero_phonon_line_eV": 4.03, "relaxation_energy_eV": 1.27, "mean_phonon_energy_meV": 70, "huang_rhys_factor": 18.2, "classical_barrier_to_nonradiative_capture_eV": 1.49, "emission_peak_if_radiative_eV": 2.75, "emission_width_at_300_K_eV": 0.75}}, "ground_state": {"method": "r²SCAN", "program": "our DFT code", "energy_above_hull_meV_per_atom": 2, "magnetic_order": "none"}, "notes_on_the_results": {"notes": ["Charges from +2 to −2 were calculated, in a supercell of 64 atoms whose images lie 9.8 Å apart. There, at one mean-value k-point, away from Γ, VASP relaxed 16 defect structures with PBEsol, and then, with r²SCAN, the best at each charge that the defect held. A relaxation stops, often at its first step in the second functional, once it is predicted to gain under 4 meV more in the first or 8 meV in the second, and that gain is counted. One that runs out of steps may have up to 50 meV left. The size correction (after Kumagai and Oba) uses a static permittivity of 5.9 to 6.7 by axis. Of two sites it is on the one that is lowest at a charge of 0, by 0.02 eV in PBEsol. Its other charges were started only there, and on another site its levels may differ.", "Aligned by the mean electrostatic potential, HSE06's valence-band top lies 0.71 eV below r²SCAN's, and its conduction-band bottom 0.50 eV above r²SCAN's, whose gap is 4.06 eV with the supercell's settings. Unless it is said below, a deep level stays put while those edges move, so its depth changes by that edge's shift.", "The formation energies and levels are from single points in our DFT code with r²SCAN, at the same k-point, on the structures that VASP relaxed: the perfect cell's and the defect's at charges of +2, +1, 0, −1 and −2. The elements' energies are our DFT code's too, as the chemical potentials are. The structures, the spins, the orbitals that decide which states count and the relaxation that follows a capture are VASP's. So are r²SCAN's own gap and band edges above, and the energy by which the perfect crystal traps a carrier, which therefore compares only roughly with the energies here.", "At a charge of 0, it has 1 C at 1.64 Å, where O had 1 C at 1.26 Å. At a charge of −1, with one unpaired electron and 63% of the atoms' spin on two C and one O, it has 1 C at 1.68 Å, where O had 1 C at 1.26 Å. At a charge of +1, with one unpaired electron and 83% of the atoms' spin on one S and one Cl, it has 1 C at 1.68 Å, where O had 1 C at 1.26 Å, and lies 0.3 Å off the site. At a charge of +2, it has 1 C at 1.71 Å and 1 Cl at 2.03 Å, where O had 1 C at 1.26 Å, and lies 0.5 Å off the site.", "By these energies the crystal can't form from Cl₂, H₂ and O₂ at 1000 K and 1 bar (−1.20 eV for Cl, −0.71 eV for H and −1.10 eV for O), so, of the growths that its competing phases allow, the one that needs the least of those gases is taken, whether or not it is the best. These energies put the crystal 2 meV per atom above its competing phases of other formulas, which is within the functional's error, so it is taken as level with them, which narrows the chemical potentials' range or fixes them.", "At a charge of +1 the defect can capture an electron from the conduction-band bottom, which frees 4.03 eV. The atoms then move, by 3.6 amu^½ Å in mass-weighted distance, and give 1.27 eV to phonons, so the emission peaks at 2.75 eV. Of that relaxation, 0.43 eV is the correction for the cell's size, mostly for the ions' polarisation beyond it. The motion and its forces are only those within the cell. By the forces that set off that motion, the phonons' mean energy is 70 meV, and so the Huang–Rhys factor is 18. That makes the band 0.70 eV wide at half its height in the cold, and 0.75 eV at 300 K. The two states' parabolas cross 1.5 eV up, which is the classical barrier to capture without light. Any error in HSE06's gap passes into these energies. Stiff modes rule the phonons' mean energy, so the Huang–Rhys factor is a lower bound. The electron is taken from its band's edge, though by this method it first traps itself in this crystal, by perhaps 1.14 eV, which would lower the zero-phonon line by as much. In our tests in GaN, this method's emission peaks were 0.15 to 0.9 eV too low.", "At a charge of −1, but for the move of the conduction-band bottom to HSE06's, electrons are bound hardly more deeply than in the perfect crystal, if at all, and may lie on the host. So that charge isn't counted. Whether a charge more negative than 0 is stable isn't known, since that turns on an energy that this method can't give.", "These numbers aren't settled, and are only for information. With the Fermi level at the valence-band top, the formation energy came out at 6.52 eV at a charge of −1 and 12.85 eV at −2. Counted from the valence-band top, the runs put the level (0/−1) at 4.57 eV.", "With the Fermi level less than 0.01 eV above the valence-band top its energy is below zero, so it would form until it had pushed the Fermi level back. The supercell's shape and volume were held, and the strain around this S reaches its images, so the formation energies may be too high or too low.", "The size correction reaches 1.6 eV, so the energy at a charge of +2 is less sure. By this method, the last hole at a charge of +2 and +1 is bound hardly more deeply, if at all, than one that traps itself in the perfect crystal, which gains 1.21 eV with its self-interaction avoided. So it may belong or pass to the host, and those charges may not be stable. An electron that might trap itself beside it wasn't sought. Only the nearest neighbours are listed, so longer bonds may be left out. HSE06 often makes so wide a gap too narrow, by a few tenths of an eV or, in the widest, by over 2 eV, so levels may lie further from one edge or both than is given, and one just inside the true gap may be missed. The edges' error also passes into the formation energies of charged states, and of those with a shallow or localised carrier."]}, "run_times": {"this_property": ["Our DFT code, r²SCAN single point (16 atoms, 45 k-points): 8 s on 4 vCPUs (AMD EPYC).", "Our DFT code, HSE06 single point with band energies (16 atoms, 3×3×3 k-mesh, bands at 5 k-points): 40 s on 16 vCPUs (AMD EPYC).", "Our DFT code, r²SCAN single point with band energies (16 atoms, 100 k-points, bands at 4 k-points): 12 s on 4 vCPUs (AMD EPYC).", "Our DFT code, r²SCAN DFPT Γ-point phonons, permittivity and Born charges with their ground state (16 atoms, 45 k-points, further k-points of its own for the field's response): 18 s on 16 vCPUs (AMD EPYC).", "pydefect, finite-size charge corrections, 17 runs: 2 to 4 s each on 4 vCPUs, summing to 39 s.", "Our DFT code, r²SCAN single point, 6 runs (64 atoms, 1 k-point): from 26 s (charged cell) to 51 s (spin-polarised, charged cell) on 4 vCPUs (Intel Xeon), summing to 3.6 min.", "Its runs, timed or not, include those on the perfect crystal, and any on an element, but not those behind its hull of competing phases."]}}